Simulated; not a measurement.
{"formula": "MgZnSe2", "space_group": "Pmn2_1", "property": "large polarons", "method": {"name": "r²SCAN+rVV10, by Fröhlich's model and Feynman's solution of it, from the band masses, the Born charges and the vibrations at Γ, with the response to a field in r²SCAN", "program": "dft", "known_error": "In our tests on six simple semiconductors and halides, the electrons' coupling lay within 20% of the value that follows from measurements in five (listed by Devreese, arXiv:cond-mat/0004497) and was half of it in CuCl (whose measured phonon we took from memory), and holes, edges of d or f bands and compounds of Pb, Bi or Po weren't tested."}, "notes": ["Spin–orbit coupling is left out. Where an edge is made of the levels of Se, other than s levels, it can change that carrier's mass severalfold, and the other values change with the mass.", "Masses are in electron masses, at the polar phonons' energy from each band edge, and α is the Fröhlich coupling. The model leaves out short-range forces, which can trap a carrier whatever its α.", "The remaining notes are on the crystal's structure and ground state.", "The gap in r²SCAN+rVV10 is typically 20 to 30% too narrow, by our tests."], "values": {"electron_frohlich_coupling": 0.54, "electron_polaron_binding_meV": 19, "electron_polaron_mass_m_e": 0.19, "hole_frohlich_coupling": 1.27, "hole_polaron_binding_meV": 46, "hole_polaron_mass_m_e": 1.0, "mean_longitudinal_polar_phonon_meV": 36}, "structure": {"cell": {"a": 4.08, "b": 8.203, "c": 5.783}, "sites": [["Mg", "2a", 0, 0.1315, 0], ["Zn", "2a", 0, 0.6188, 0.004], ["Se", "2a", 0, 0.3832, 0.264], ["Se", "2a", 0, 0.8679, 0.2374]], "relaxed_in": "r²SCAN+rVV10", "starting_structure": "a calculated one from the Alexandria database"}, "ground_state": {"method": "r²SCAN+rVV10", "program": "dft", "energy_above_hull_meV_per_atom": 25, "magnetic_order": "none"}, "notes_on_the_results": {"notes": ["ε∞ is 5.19 and ε₀ is 7.90, and 1/ε∞ − 1/ε₀, as a mean over directions, is 0.0660. The longitudinal polar modes that screen most lie between 27 and 41 meV.", "Electrons, at Γ: the conductivity mass is 0.18, and α uses ⟨√m⟩² = 0.17. Summed over the polar modes, α is 0.54, and with a mean phonon of 36 meV the length √(ħ/2mω) is 24.9 Å. The polaron is bound by 19.4 meV, and its mass is 0.19.", "Holes, at Γ: the conductivity mass is 0.77, and α uses ⟨√m⟩² = 0.96, over 2 bands. Summed over the polar modes, α is 1.27, and with a mean phonon of 36 meV the length √(ħ/2mω) is 10.5 Å. The polaron is bound by 46.3 meV, and its mass is 1.0. With the band's anisotropy, the coupling adds to the polaron's mass, to first order, as α = 1.62 would in a round band. By direction and band, the masses run from about 0.22 to 14 or more, so one mass stands for them only roughly. The band is no ellipsoid, and by a rough estimate its warping could change the polaron's mass by a tenth to a fifth. At 0.38 Å⁻¹ from this edge the band is still within 0.04 eV of it, so these carriers' values are rough.", "Each band within 0.12 eV of an edge is calculated out to 0.4 Å⁻¹ from it, and interpolated smoothly between the calculated directions. The conductivity mass is from the carriers' mean squared speed in those bands, by Boltzmann's weights. Their kT is set to two fifths of the phonons' energy, so that a parabolic band's current would be carried at that energy.", "For the coupling and the range of masses, a band is taken as a parabola in each direction, which understates α and the polaron's mass where it flattens further out. Where it doesn't reach the phonons' energy, the parabola is fitted where it comes nearest to that, and is rough. In the coupling, a split-off band counts by its Boltzmann factor at 300 K, or is left out if it's over 0.04 eV away and flat in some direction. A polaron's mass is the conductivity mass times the factor that Feynman's whole solution gives for the ellipsoid that best fits its band."]}, "run_times": {"this_property": ["r²SCAN+rVV10 finite-difference Γ-point phonons with their ground state (8 atoms, 80 k-points): 2.3 min on 16 vCPUs (Intel Xeon).", "r²SCAN DFPT permittivity and Born charges with their ground state (8 atoms, 80 k-points, 350-point k-mesh for the density and further k-points of its own for the field's response): 69 s on 16 vCPUs (Intel Xeon).", "r²SCAN+rVV10 single point with band energies, 2 runs (8 atoms, 48 k-points): 22 s (bands at 56 k-points) and 59 s (bands at 169 k-points) on 4 vCPUs.", "Together these used 61 vCPU-minutes."]}}